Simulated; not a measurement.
{"formula": "ZrTiRh2", "space_group": "P4/mmm", "property": "optical response and colour of a metal", "method": {"name": "r²SCAN", "program": "dft", "known_error": "In our tests on 21 metals, its reflectance near 633 nm missed the measured one by 4 percentage points in the median, but by 19 to 28 in copper, TiN and AuAl₂, and in an earlier test by 38 in VN."}, "notes": ["The spectrum is that of independent particles, without local fields or spin–orbit coupling. The free electrons' damping isn't calculated, but taken as 0.1 eV. The transitions between bands are smeared by 0.1 eV, and their lifetimes, which would smooth peaks and dips, are left out.", "A reflectance is a flat surface's at normal incidence, and the colour is that of its mirror reflection in daylight. They and ε are means over polarisations. The film is free-standing and has that mean ε, and the sunlight is AM1.5G. The sphere is far smaller than the wavelength, and a value for a range is a mean over photon energy. The dip is the lowest clear local minimum from 390 to 750 nm, and its place is only rough.", "The lowest plasmon is taken as the first energy at which ε₁ rises through zero with an ε₂ under 2, or under 5 if that zero is sharp. The strongest peak of energy loss can lie far higher. Over 8 eV ε₁ often grazes zero, so the plasmon can be many eV wide, and another zero could have counted. Its energy hasn't been tested against measurement."], "structure": {"cell": {"a": 3.017, "c": 7.065}, "sites": [["Zr", "1a", 0, 0, 0], ["Ti", "1b", 0, 0, 0.5], ["Rh", "2h", 0.5, 0.5, 0.2844]], "relaxed_in": "r²SCAN", "starting_structure": "a calculated one from the Alexandria database"}, "values": {"unscreened_plasma_energy_of_free_electrons_eV": 4.82, "least_unscreened_plasma_energy_over_polarisations_eV": 4.73, "polarisation_of_plasmon_and_onset": "none, as they are those of the mean ε", "lowest_plasmon_eV": 11.72, "interband_onset_eV": null, "reflectance_percent": {"450 nm": 45, "550 nm": 53, "633 nm": 57, "650 nm": 57}, "permittivity_at_633_nm": {"ε1": -1.8, "ε2": 22}, "dip_in_reflectance": {"wavelength_nm": 460, "reflectance_percent": 45}, "interband_ε2": {"0.5 eV": 42, "0.75 eV": 35, "1 eV": 41, "1.25 eV": 43, "1.5 eV": 30, "2 eV": 21, "3 eV": 17, "5 eV": 12}, "plasmonic_quality_−ε1/ε2_at_633_nm": 0.08, "colour_CIELAB": {"L*": 78, "a*": 1, "b*": 8, "C*": 8}, "sunlight_absorbed_by_an_opaque_piece_percent": 41, "daylight_through_a_10_nm_film_percent": 23, "width_of_hyperbolic_range_eV": 0.0, "absorption_of_a_small_sphere_in_water_um2_per_um3": {"400 to 700 nm": 13, "700 to 1350 nm": 4.2}, "mean_interband_ε2_from_800_to_2500_nm": 38}, "ground_state": {"method": "r²SCAN", "program": "dft", "energy_above_hull_meV_per_atom": 55, "magnetic_order": "none"}, "notes_on_the_results": {"notes": ["The free electrons' plasma energy is 4.82 eV (4.9 across c and 4.7 along c). The mean ε₁ first rises through zero at 0.87 eV, but with an ε₂ of 42 that is too damped to count as a plasmon. The lowest zero that is sharp, or has little loss, is the plasmon at 11.72 eV.", "Up to 8 eV, the mean ε₂ of the transitions between bands has a local peak of 23 at 3.9 eV. It is already over 1 at 0.3 eV, the lowest energy that is looked at, so no onset is given. A clear window, in which it stays under 1 just above the plasmon, is looked for only where the plasmon lies under 5 eV.", "At 633 nm, depending on the polarisation, it reflects 57% across c and 55% along c, a contrast of 2 points.", "The absorption of a small sphere of it in water has no strong, clear peak between 0.5 and 5 eV, but rises to 39 μm² per μm³ by 5 eV. The sphere's plasmon needs ε₁ near −3.5 and a small ε₂.", "From 0.81 eV to 0.97 eV, ε₁ is negative for one polarisation and positive for another, and that is the widest of several such stretches. But to count as hyperbolic it has to be larger in size than ε₂ in both, and no such range is 0.05 eV wide. Within that stretch it comes nearest at 0.84 eV, where ε is −3.0 + 46i across c and 2.6 + 32i along c.", "The remaining notes are on the crystal's structure and ground state.", "The crystal lies 55 meV per atom above another structure of this formula, one built by analogy with a form of HfZrRh₂, in space group Cmcm."]}, "run_times": {"this_property": ["r²SCAN single point with independent-particle optics (4 atoms, 968 k-points, 484-point k-mesh for the optics, 70 bands, k·p interpolation between the k-points): 83 s on 4 vCPUs (Intel Xeon)."]}}